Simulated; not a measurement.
{"formula": "TmRh2Si2", "space_group": "I4/mmm", "property": "plasma frequency and Fermi velocity", "method": {"name": "r²SCAN", "program": "Our DFT code and BoltzTraP2 26.3.1", "known_error": "In our tests on 28 metals, its plasma frequencies missed the measured ones by 13% in the median and were mostly too high, most of all in the magnets Fe and FeSn, at 1.7 and 2.6 times the measured."}, "notes": ["BoltzTraP2 interpolated the bands from 264 irreducible k-points. The sums over the Fermi surface are at 300 K, without spin–orbit coupling. The plasma frequency is Drude's, unscreened. All electrons are taken to have one mean free path λ, which isn't calculated. Correlations that make electrons heavier are left out.", "The remaining notes are on the crystal's structure and ground state.", "Tm is calculated as trivalent, with its 4f electrons held in the core, so their moment and levels are left out. Its PAW file is pslibrary's, regenerated with an added f projector that was set by agreement with VASP."], "structure": {"cell": {"a": 4.016, "c": 9.872}, "sites": [["Tm", "2a", 0, 0, 0], ["Rh", "4d", 0, 0.5, 0.25], ["Si", "4e", 0, 0, 0.3788]], "relaxed_in": "r²SCAN", "starting_structure": "a calculated one from the Materials Project"}, "values": {"plasma_frequency_eV": 4.42, "rms_fermi_velocity_1e5_m_per_s": 5.32, "resistivity_times_mean_free_path_1e-16_ohm_m2": 15.1, "lowest_plasma_frequency_eV": 3.85, "highest_plasma_frequency_eV": 5.39, "resistivity_times_mean_free_path_along_best_axis_1e-16_ohm_m2": 10.8, "resistivity_times_mean_free_path_along_worst_axis_1e-16_ohm_m2": 18.8}, "ground_state": {"method": "r²SCAN", "program": "our DFT code", "energy_above_hull_meV_per_atom": 0, "magnetic_order_without_4f_moments": "none"}, "notes_on_the_results": {"notes": ["The plasma frequency is 3.85 eV in the ab plane and 5.39 along c, with a root mean square of 4.42.", "The resistivity times λ is 18.8 × 10⁻¹⁶ Ω m² in the ab plane and 10.8 along c, with a harmonic mean of 15.1."]}, "run_times": {"this_property": ["Our DFT code, r²SCAN single point with band energies, 3 runs (5 atoms, 576 k-points): from 8 s (bands at 89 k-points) to 12 s (bands at 264 k-points) on 4 vCPUs (AMD EPYC), summing to 31 s.", "BoltzTraP2, band interpolation and Boltzmann transport, 2 runs (5 atoms, 3 bands): 7 s (89 irreducible k-points) and 7 s (264 irreducible k-points) on 4 vCPUs (AMD EPYC).", "Together these used 3.0 vCPU-minutes."]}}